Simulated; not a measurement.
{"formula": "PdGaO2", "space_group": "R-3m", "property": "optical response and colour of a metal", "method": {"name": "r²SCAN", "program": "dft", "known_error": "In our tests on 21 metals, its reflectance near 633 nm missed the measured one by 4 percentage points in the median, but by 19 to 28 in copper, TiN and AuAl₂, and in an earlier test by 38 in VN."}, "notes": ["The spectrum is that of independent particles, without local fields or spin–orbit coupling. The free electrons' damping isn't calculated, but taken as 0.1 eV. The transitions between bands are smeared by 0.1 eV, and their lifetimes, which would smooth peaks and dips, are left out.", "A reflectance is a flat surface's at normal incidence, and the colour is that of its mirror reflection in daylight. They and ε are means over polarisations. The film is free-standing and has that mean ε, and the sunlight is AM1.5G. The sphere is far smaller than the wavelength, and a value for a range is a mean over photon energy. The dip is the lowest clear local minimum from 390 to 750 nm, and its place is only rough.", "The lowest plasmon is taken as the first energy at which ε₁ rises through zero with an ε₂ under 2, or under 5 if that zero is sharp. The strongest peak of energy loss can lie far higher."], "structure": {"cell": {"a": 2.928, "c": 18.221}, "sites": [["Pd", "3a", 0, 0, 0], ["Ga", "3b", 0, 0, 0.5], ["O", "6c", 0, 0, 0.111]], "relaxed_in": "r²SCAN", "starting_structure": "a calculated one from the Alexandria database"}, "values": {"unscreened_plasma_energy_of_free_electrons_eV": 3.89, "least_unscreened_plasma_energy_over_polarisations_eV": 1.06, "polarisation_of_plasmon_and_onset": "across c", "lowest_plasmon_eV": 3.03, "interband_onset_eV": 0.61, "width_of_clear_window_above_plasmon_eV": 0.27, "reflectance_percent": {"450 nm": 36, "550 nm": 30, "633 nm": 32, "650 nm": 32}, "permittivity_at_633_nm": {"ε1": 2.4, "ε2": 3.7}, "dip_in_reflectance": {"wavelength_nm": 400, "reflectance_percent": 7}, "interband_ε2": {"0.5 eV": 0.07, "0.75 eV": 3.0, "1 eV": 4.6, "1.25 eV": 4.0, "1.5 eV": 3.6, "2 eV": 3.6, "3 eV": 2.3, "5 eV": 2.6}, "colour_CIELAB": {"L*": 62, "a*": 3, "b*": -5, "C*": 6}, "sunlight_absorbed_by_an_opaque_piece_percent": 59, "daylight_through_a_10_nm_film_percent": 64, "width_of_hyperbolic_range_eV": 0.87, "absorption_of_a_small_sphere_in_water_um2_per_um3": {"400 to 700 nm": 29, "700 to 1350 nm": 13}, "mean_interband_ε2_from_800_to_2500_nm": 3.4}, "ground_state": {"method": "r²SCAN", "program": "dft", "energy_above_hull_meV_per_atom": 21, "magnetic_order": "none"}, "notes_on_the_results": {"notes": ["The free electrons' plasma energy is 3.89 eV (4.7 across c and 1.1 along c). The plasmon is given for light polarised across c, where the crystal conducts best. With the transitions between bands, the lowest plasmon lies at 3.03 eV, where that polarisation's ε₁ rises through zero and ε₂, with the free electrons' part, is 0.81. By axis, the lowest plasmons are: 3.03 eV across c and 0.39 eV along c.", "Up to 8 eV, the mean ε₂ of the transitions between bands has local peaks of 4.6 at 1.0 eV, 4.9 at 2.5 eV, 7.1 at 4.2 eV and 3.6 at 5.7 eV. For light polarised across c, the ε₂ of the transitions between bands first reaches 1 at 0.61 eV. It stays under 1 from the plasmon up to 3.30 eV, which is a clear window of 0.27 eV.", "At 633 nm, by axis, ε is −0.81 + 5.0i across c and 8.9 + 1.2i along c. Depending on the polarisation, it reflects 35% across c and 25% along c, a contrast of 10 points.", "Between 0.5 and 5 eV, a small sphere of it in water absorbs with its most prominent peak at 2.84 eV, where its cross-section for each volume is 57 μm² per μm³ and ε is −1.7 + 2.5i for the polarisation that absorbs most. The sphere's plasmon needs ε₁ near −3.5 and a small ε₂.", "From 0.44 eV to 1.31 eV the crystal is hyperbolic: ε₁ is negative for one polarisation and positive for another, and in both larger in size than ε₂. The loss matters least at 0.56 eV, where ε is −56 + 13i across c and 3.7 + 0.62i along c. Its lower end is set by the positive ε₁, and just beyond it ε is 1.3 + 1.3i along c. Its upper end is set by the negative ε₁, and just beyond it ε is −6.5 + 6.6i across c."]}, "run_times": {"this_property": ["r²SCAN single point with independent-particle optics (4 atoms, 1,350 k-points, 43 bands, k·p interpolation between the k-points): 25 s on 4 vCPUs (AMD EPYC)."]}}